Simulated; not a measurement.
{"material": "amorphous B₄₇Si₃₁Ge₂₂ oxide", "family": "silicate glasses and oxynitrides", "design": {"base": "B", "second": "Ge", "second_percent": 22, "third": "Si", "third_percent": 31, "fourth": null, "fourth_percent": 0, "nitrogen": 0}, "nominal_atomic_percent": {"B": 17.0, "Ge": 7.96, "O": 63.83, "Si": 11.21}, "method": "One cell of this glass, which learned potentials quenched from the melt and DFT then relaxed. One cell's values scatter about the glass's. Springs kept the hot anions from pairing. So fast a quench leaves more disorder than a real glass has, and the composition may really crystallise or unmix. VASP then calculated the cells in r²SCAN+rVV10 at one k-point, without spin. A cell counts as relaxed if no force is over 0.15 eV/Å. A learned potential proposes how the ions follow a strain or a field, and directions in which it slides are pinned. That can leave one cell's modulus a fifth too high. The moduli are Voigt's averages, an upper bound. Neighbours are counted within 1.32 times the cation's usual distance to its three nearest anions, and their means are over the cations. The mean bond length averages each kind of bond's median. The formation energy is from the elements' crystals and molecules, whose runs had their own cutoff and k-meshes, with no correction. The electrons' responses are plain r²SCAN's. The spectrum is of independent electrons on a finer mesh, with the empty bands raised by HSE06's shift. Tauc's line is fitted where α is 30,000 to 200,000 per cm, and no gap is given where it ends well below the cells' lowest transitions. The index is at 633 nm, from ε∞ in a finite field, with that spectrum's dispersion.", "check_against_measurements": {"summary": "Against measurements on dense films and bulk glasses of oxides and oxynitrides, this method's mean error, and its root-mean-square error in a change, were: density 1% low and 5% (45 cases); Young's modulus 18% low and 21% (29 cases); index 1% high and 3% (34 cases); dielectric constant κ 3% low and 37% (76 cases); Tauc gap 13% low and 23% (31 cases, and 1 with no value). Over amorphous materials of all sorts, they were 1% high and 2% for 50 bond lengths, and 1% high and 13% for 53 coordination numbers. No formation energy or thermal conductivity was compared.", "properties": {"density": {"bar": "met", "least_change_taken_as_resolved": "12%"}, "Young's modulus": {"bar": "missed, with an error in a change of 21% (23% among films), against a bar of 11% and 64% for predicting no change", "least_change_taken_as_resolved": "26%"}, "refractive index": {"bar": "missed, with an error in a change of 4.1% among films, against a bar of 3.5% and 19% for predicting no change", "least_change_taken_as_resolved": "7%"}, "dielectric constant κ": {"bar": "missed, with an error in a change of 37% (45% among films), against a bar of 15% and 90% for predicting no change", "least_change_taken_as_resolved": "57%"}, "Tauc gap": {"bar": "missed, with an error in a change of 23%, against a bar of 9% and 39% for predicting no change", "least_change_taken_as_resolved": "26%"}, "mean bond length": {"bar": "missed, with an error in a change of 2.7% among films, against a bar of 2% and 22% for predicting no change", "least_change_taken_as_resolved": "4%"}, "mean coordination number": {"bar": "missed, with an error in a change of 13% (15% among films), against a bar of 10% and 69% for predicting no change", "least_change_taken_as_resolved": "17%"}}}, "atoms_in_the_cell": {"B": 18, "Ge": 8, "O": 65, "Si": 11}, "density_g_per_cm3": 2.257, "youngs_modulus_gpa": 40.157, "mean_coordination": 3.514, "mean_bond_length_angstrom": 1.546, "formation_energy_ev_per_atom": -2.474, "static_dielectric_constant": 3.588, "refractive_index": 1.46, "tauc_gap_ev": 6.304, "bulk_modulus_gpa": 25.918, "shear_modulus_gpa": 16.169, "electronic_dielectric_constant": 2.106, "hse06_gap_between_levels_at_gamma_ev": 6.256, "failures": [], "structure_from_the_learned_potential": {"cubic_cell_side_angstrom": 11.605, "positions_angstrom": {"B": [[10.734, 4.033, 4.671], [1.062, 7.023, 11.012], [4.066, 7.204, 9.497], [9.605, 8.805, 10.615], [5.669, 10.693, 1.362], [0.579, 10.029, 2.959], [8.582, 9.088, 4.884], [2.232, 11.236, 9.552], [10.524, 3.799, 9.234], [5.719, 7.871, 10.985], [8.99, 8.978, 1.287], [1.061, 0.58, 1.786], [4.834, 7.869, 6.23], [10.291, 10.666, 0.261], [0.052, 8.322, 6.866], [6.62, 9.232, 6.219], [9.374, 3.671, 11.335], [9.789, 1.416, 0.037]], "Ge": [[5.929, 5.267, 6.193], [2.969, 5.804, 6.285], [5.797, 4.945, 9.16], [7.204, 0.183, 10.801], [10.47, 6.868, 4.667], [3.392, 0.408, 0.151], [0.976, 2.137, 8.695], [7.611, 9.157, 9.013]], "O": [[6.3, 8.363, 9.833], [6.623, 5.364, 10.662], [1.732, 10.253, 8.772], [3.335, 10.984, 10.334], [5.231, 9.174, 6.303], [6.079, 7.27, 3.218], [9.461, 4.11, 10.046], [9.096, 8.219, 0.145], [10.885, 2.484, 9.051], [4.59, 6.161, 8.773], [5.849, 1.094, 10.233], [4.269, 5.388, 3.321], [4.968, 3.451, 9.477], [0.302, 9.674, 4.246], [2.147, 4.035, 2.651], [10.394, 9.927, 10.723], [9.719, 10.141, 1.395], [6.773, 10.733, 0.526], [8.462, 4.2, 0.578], [6.748, 4.75, 7.675], [3.537, 7.464, 6.077], [9.152, 8.402, 9.39], [1.625, 0.851, 9.644], [1.905, 5.634, 7.609], [11.185, 9.594, 6.691], [4.442, 7.399, 10.811], [6.458, 5.134, 1.846], [0.904, 1.931, 1.856], [4.646, 11.574, 1.279], [1.9, 0.001, 0.898], [1.46, 5.954, 10.241], [8.124, 8.64, 2.271], [2.138, 6.749, 2.633], [9.399, 10.177, 4.835], [6.538, 4.965, 4.564], [5.901, 7.001, 6.303], [0.447, 11.36, 2.681], [7.224, 9.324, 5.009], [11.24, 4.835, 8.703], [6.047, 3.126, 0.283], [11.267, 3.835, 3.416], [7.771, 10.83, 9.487], [11.182, 0.381, 5.507], [11.569, 7.315, 5.946], [11.096, 7.042, 3.047], [8.994, 7.779, 4.869], [7.455, 9.201, 7.308], [10.232, 2.69, 0.185], [1.345, 2.103, 4.421], [3.198, 8.019, 8.862], [0.682, 8.012, 8.029], [8.462, 1.27, 11.295], [6.282, 7.837, 0.603], [10.084, 5.194, 4.983], [0.926, 9.062, 2.055], [10.645, 0.378, 0.245], [4.296, 4.649, 6.337], [5.65, 9.705, 2.298], [1.22, 8.3, 10.557], [1.183, 1.809, 7.007], [1.859, 3.555, 9.203], [0.512, 6.828, 0.636], [3.683, 2.076, 11.354], [2.064, 5.385, 4.861], [10.834, 3.041, 5.626]], "Si": [[6.528, 8.35, 2.117], [1.237, 5.032, 8.925], [1.007, 2.969, 3.079], [1.728, 8.666, 9.053], [6.889, 4.497, 0.435], [5.128, 2.46, 10.742], [0.764, 7.435, 2.124], [10.926, 10.413, 5.317], [0.315, 1.812, 5.643], [5.85, 5.667, 3.238], [2.663, 5.398, 3.346]]}}, "structure_relaxed_by_dft": {"cubic_cell_side_angstrom": 11.605, "positions_angstrom": {"B": [[10.709, 4.025, 4.663], [1.029, 7.006, 11.011], [4.069, 7.206, 9.511], [9.64, 8.817, 10.618], [5.726, 10.709, 1.338], [0.554, 10.026, 2.942], [8.554, 9.083, 4.883], [2.234, 11.214, 9.546], [10.515, 3.778, 9.274], [5.756, 7.859, 10.985], [9.04, 8.977, 1.306], [1.083, 0.587, 1.784], [4.812, 7.874, 6.247], [10.32, 10.69, 0.278], [0.042, 8.302, 6.85], [6.612, 9.213, 6.231], [9.363, 3.706, 11.381], [9.815, 1.448, 0.044]], "Ge": [[5.924, 5.261, 6.169], [2.958, 5.808, 6.305], [5.796, 4.955, 9.143], [7.243, 0.195, 10.765], [10.437, 6.859, 4.662], [3.415, 0.405, 0.127], [0.962, 2.119, 8.724], [7.643, 9.136, 9.001]], "O": [[6.332, 8.332, 9.817], [6.611, 5.389, 10.651], [1.718, 10.239, 8.763], [3.342, 10.956, 10.325], [5.223, 9.175, 6.357], [6.108, 7.278, 3.208], [9.454, 4.119, 10.081], [9.15, 8.222, 0.157], [10.876, 2.454, 9.125], [4.57, 6.159, 8.771], [5.867, 1.082, 10.2], [4.247, 5.461, 3.372], [4.979, 3.447, 9.437], [0.258, 9.668, 4.227], [2.159, 4.043, 2.679], [10.4, 9.965, 10.724], [9.761, 10.148, 1.415], [6.844, 10.762, 0.517], [8.447, 4.257, 0.611], [6.756, 4.782, 7.66], [3.507, 7.477, 6.125], [9.19, 8.399, 9.394], [1.636, 0.835, 9.655], [1.901, 5.611, 7.63], [11.174, 9.576, 6.681], [4.472, 7.398, 10.819], [6.369, 5.132, 1.822], [0.926, 1.939, 1.858], [4.692, 11.578, 1.228], [1.934, 0.006, 0.901], [1.445, 5.937, 10.25], [8.166, 8.636, 2.285], [2.096, 6.753, 2.639], [9.371, 10.177, 4.847], [6.531, 4.957, 4.541], [5.879, 7.0, 6.248], [0.46, 11.363, 2.673], [7.194, 9.316, 5.009], [11.238, 4.795, 8.71], [6.078, 3.121, 0.233], [11.265, 3.833, 3.412], [7.78, 10.815, 9.454], [11.173, 0.373, 5.508], [11.553, 7.294, 5.93], [11.048, 7.039, 3.034], [8.965, 7.771, 4.866], [7.486, 9.146, 7.294], [10.217, 2.728, 0.255], [1.335, 2.109, 4.434], [3.19, 8.028, 8.896], [0.686, 7.988, 8.007], [8.511, 1.29, 11.214], [6.331, 7.857, 0.598], [10.05, 5.184, 4.97], [0.886, 9.052, 2.038], [10.665, 0.408, 0.277], [4.284, 4.648, 6.334], [5.704, 9.726, 2.285], [1.171, 8.283, 10.54], [1.145, 1.813, 7.028], [1.858, 3.53, 9.228], [0.477, 6.815, 0.635], [3.701, 2.074, 11.321], [2.036, 5.406, 4.881], [10.808, 3.03, 5.619]], "Si": [[6.568, 8.36, 2.116], [1.233, 5.007, 8.942], [1.012, 2.974, 3.085], [1.71, 8.65, 9.045], [6.87, 4.517, 0.427], [5.147, 2.454, 10.7], [0.722, 7.427, 2.118], [10.902, 10.407, 5.316], [0.297, 1.809, 5.652], [5.834, 5.683, 3.235], [2.643, 5.421, 3.369]]}}, "run_times": ["melt and quench on the learned potential PET-MAD-S 1.6 (with VASP's single points, to correct its pressure), 6 runs (97 to 102 atoms): 6,222 to 14,316 s each on 4 vCPUs (AMD EPYC, Intel Xeon).", "r²SCAN+rVV10 relaxation in VASP, 6 runs (97 to 102 atoms): 396 to 1,467 s each on 16 vCPUs (AMD EPYC, Intel Xeon).", "r²SCAN response to a field in VASP, 4 runs (97 to 102 atoms): 869 to 2,506 s each on 16 vCPUs (AMD EPYC, Intel Xeon).", "r²SCAN response to a field in VASP (again, by damped steps, as the Born charges had missed their sum rule) (97 atoms): 1,214 s on 16 vCPUs (Intel Xeon).", "r²SCAN+rVV10 force constants in VASP, 4 runs (97 to 102 atoms): 873 to 1,957 s each on 16 vCPUs (AMD EPYC, Intel Xeon).", "r²SCAN+rVV10 elastic constants in VASP, 6 runs (97 to 102 atoms): 2,163 to 4,188 s each on 16 vCPUs (AMD EPYC).", "HSE06 levels in VASP, 4 runs (97 to 102 atoms): 144 to 227 s each on 16 vCPUs (AMD EPYC, Intel Xeon).", "r²SCAN optical spectrum in VASP, 4 runs (97 to 102 atoms): 573 to 974 s each on 16 vCPUs (AMD EPYC, Intel Xeon)."]}